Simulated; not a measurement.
{"formula": "GdWB4", "space_group": "Pbam", "property": "magnetic ordering temperature, exchange couplings and magnons", "method": {"name": "r²SCAN fit to collinear orders' energies, with a classical Monte Carlo", "program": "The DFT code and UppASD 6.0.2", "known_error": "Our tests had too few crystals with such spins to give its error."}, "notes": ["These values belong to the calculated collinear order, which may well not be the real one, and another order would have others.", "The couplings are from the energies of collinear orders, with the relaxed crystal held. 21 runs were made, in cells of up to 48 atoms. The k-meshes have 36 to 72 points.", "The Curie–Weiss temperature is much rougher than an ordering temperature, and can have the wrong sign where couplings compete.", "With the same couplings, quantum spins S would have mean-field and Curie–Weiss temperatures (S + 1)/S times as large as these classical ones.", "The model leaves out the spins' dipolar energy, which matters where they order at a few kelvin.", "The values leave out spin–orbit coupling.", "The remaining notes are on the crystal's structure and ground state.", "In an intermetallic compound, boride, carbide or silicide of a transition metal, the gap in r²SCAN can be too wide as well as too narrow.", "r²SCAN can choose the wrong magnetic order, or give one to a crystal that really has none."], "caution": "Some of these results are doubtful; see the notes after them.", "structure": {"cell": {"a": 6.051, "b": 11.701, "c": 3.639}, "sites": [["Gd", "4g", 0.1267, 0.1497, 0], ["W", "4g", 0.1291, 0.4163, 0], ["B", "4h", 0.0244, 0.6923, 0.5], ["B", "4h", 0.1133, 0.5469, 0.5], ["B", "4h", 0.135, 0.9679, 0.5], ["B", "4h", 0.2153, 0.8143, 0.5]], "relaxed_in": "r²SCAN", "starting_structure": "a calculated one from the Open Quantum Materials Database"}, "values": {"curie_temperature_K": null}, "ground_state": {"method": "r²SCAN", "program": "dft", "energy_above_hull_meV_per_atom": 0, "magnetic_order": "ferromagnetic", "kind_of_order_is_decided_in_this_method": false}, "notes_on_the_results": {"notes": ["The fit is too poor for any of the figures below to be given as a value. Such a misfit comes from couplings of more than two spins, from orbitals that are filled differently in different orders, or from longer couplings than could be fitted.", "They are fitted to E = −Σ J e·e over pairs of unit vectors, so a positive J favours parallel spins. There are 7 couplings, out to 6.0 Å, which take in those of longer bonds. Of the couplings, 5 are too small to tell from none, and taken as none. The fit misses the energies by 0.57 meV per spin, where those energies span 3.3 meV per spin. The spins are Gd 7.0 μB, by the orders' net moments.", "The chief couplings in meV, each with the first atom's number of such neighbours: Gd–Gd +0.49 (2 at 3.64 Å), +0.71 (2 at 6.04 Å).", "All of one atom's couplings add up to: Gd +2.38 meV.", "In the model this order is stable against every small turn, so no spiral, canting or other order lies lower.", "In a classical Monte Carlo (UppASD) it orders at 3.9 K, against 9.2 K in mean field. In one direction its order has next to no stiffness, since its layers or chains are hardly coupled or since couplings cancel, and a lone layer or chain of such spins never quite orders. So the Monte Carlo's figure is only an estimate: the temperature at which the order spreads across the finite sample that was simulated, or across one of its layers. Whether and where the real crystal orders would depend on its anisotropy and on quantum fluctuations, which are left out. The Curie–Weiss temperature is +9.2 K.", "Magnons, by UppASD's linear spin-wave theory without anisotropy: their band is 1.4 meV wide, and some spins twist almost freely, at least in one direction, so no stiffness is given for the long waves.", "The remaining notes are on the crystal's structure and ground state.", "The magnetic order is undecided, since the lowest states are too close to rank with confidence.", "The gap depends on the order: in r²SCAN and on the same k-points, another state, with opposed spins and no net moment, has a gap that is 0.17 eV wider."]}, "run_times": {"this_property": ["r²SCAN single point, 3 runs (24 atoms, 72 k-points, spin-polarised): 25 to 40 s each on 4 vCPUs (AMD EPYC), summing to 1.7 min.", "r²SCAN single point, 18 runs (spin-polarised): from 13 s (24 atoms, 72 k-points) to 39 s (48 atoms, 36 k-points) on 16 vCPUs (AMD EPYC), summing to 8.2 min.", "UppASD, classical Heisenberg Monte Carlo temperature scan with the model's ground state and spin waves (4 spins and 8 couplings per cell, supercells of some thousands of spins): 46 s on 16 vCPUs (AMD EPYC).", "Together these used 2.5 vCPU-hours."]}}